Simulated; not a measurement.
{"material": "Pt₃In on AlGaN₂(0001)", "family": "contacts to nitride semiconductors", "design": {"semiconductor": "AlGaN2", "face": "(0001)", "contact": "Pt3In"}, "name": "Pt₃In on AlGaN₂(0001)", "semiconductor": "AlGaN2", "semiconductor_face": "(0001)", "contact": "Pt3In", "contact_structure": "relaxed from COD 9009698", "contact_space_group": "Pm-3m", "spin": "none, so any magnetic order is left out", "terminating_element": null, "segregated_element": null, "method": "Periodic cells of alternating semiconductor and contact, each with two interfaces and its own orientation of the contact, which takes the strain. The learned potential PET-MAD chose each cell's endings and arrangement. Our DFT code then relaxed all but the semiconductor's middle in r²SCAN (PAW, 480 eV). A barrier joins r²SCAN's Fermi level to the bulk's HSE06 band edges through the electrostatic potential in that middle, with spin–orbit coupling in the valence edge. It is the named face's, and the interface energy is the mean of that face's and the opposite one's. The interface energy is against the bulk semiconductor and the strained contact, whose strain energy is the learned potential's, at the chemical potentials given, which are in the middle of any range that is left free, and against the pure element for any added atoms. That with no reservoir has each cell at the potentials that favour it least, of those that the two crystals allow with the difference between the two mixed elements held as given. A relaxation has settled once its forces are under 0.12 eV/Å and the next step promises under 0.03 eV, or once they are under 0.35 eV/Å and two steps have gained under 0.03 eV.", "check_against_measurements": {"summary": "This method failed its comparison with measurements on such contacts. Against published electron barriers of 13 contacts on GaN and AlN, it was 1.16 eV off (root mean square), though studies of n-type and p-type layers differ by more than that among themselves. Within one study, the difference between two contacts was 1.00 eV off, which is worse than the 0.42 eV of predicting none. AlGaN₂, BN, most compounds and interface energies are unchecked. That comparison came before the search was made to favour stoichiometric faces, and a rerun of most of its cases was still worse than predicting none. The calculated gaps of GaN and AlN are 3.15 and 5.61 eV, against a measured 3.43 (Liu et al., MRS Proceedings) and 6.02 (Physical Review B 82, 075208, 2010). So these values are this method's, and aren't known to be a real contact's.", "properties": {}}, "notes": ["across this face the ordered alloy is a stack of pure planes, and each face is tried with only three of its four endings, so which parent compound's layer the contact meets, and a surplus of up to a plane, needn't be a preference", "on this polar face the barrier is rough, as the potential's slope in the semiconductor's middle is followed in a straight line to the face", "every interface is clean and at 0 K; the search lets the outer 3 to 4 Å of each crystal mix, which for a reactive metal can take up most or all of the contact, as that may be only 11 Å thick", "the search is short and can miss the lowest arrangement, and the barriers have no image lowering or band bending", "the k-mesh is shifted to leave out the zone's centre, so states at a band's very edge aren't sampled; a negative barrier means that the Fermi level lies in the band, and its size is rough", "VASP supplied the band edges' small steps from the k-mesh to the true extrema, and the spin–orbit shift", "the two mixed elements' chemical potentials differ as the energies of formation of AlN and GaN do, or as nearly as the contact allows", "in choosing the cells, any more or less N than a stoichiometric face has was priced at whichever end of the semiconductor's range of chemical potentials favours it least", "AlGaN₂ is an ordered crystal, which stands for the alloy with equal parts", "the search could add or remove outer atoms, so the element that meets the contact needn't be the one that usually ends this face"], "electron_barrier_eV": 1.67, "hole_barrier_eV": 2.51, "hse06_band_gap_eV": 4.18, "interface_energy_J_per_m2": 0.88, "interface_energy_with_no_reservoir_J_per_m2": 1.38, "values_are": "means over the cells", "cells_without_a_result": 0, "barrier_standard_error_eV": 0.56, "barrier_standard_error_is": "from these cells' scatter", "chemical_potentials_against_the_elements_eV": {"Al": -2.6, "Ga": -0.65, "N": -0.65, "Pt": -0.29, "In": -0.87}, "cells": [{"contact_face": "(111)", "contact_strains_percent": [-4.0, -4.0], "area_angstrom2": 25.7, "formula": "Al12Ga14In6N24Pt18", "electron_barrier_eV": 2.24, "hole_barrier_eV": 1.95, "interface_energy_J_per_m2": 0.57, "rough_electron_barrier_at_the_opposite_face_eV": 2.68, "k_mesh": [6, 6, 1], "largest_force_eV_per_angstrom": 0.046, "relaxation_settled": true, "thickest_mixed_layer_angstrom": 0.0, "contact_atoms": 24, "contact_atoms_over_3.6_angstrom_from_the_semiconductors": 17, "structure_from_the_learned_potential": {"lattice_angstrom": [[0.0, 5.448, 0.0], [-4.718, -2.724, 0.0], [1.58, 0.905, 36.862]], "species": ["In", "Pt", "Pt", "Pt", "In", "Pt", "Pt", "Pt", "Ga", "Ga", "N", "N", "N", "Al", "Al", "Al", "N", "N", "N", "Ga", "Ga", "Ga", "N", "N", "N", "Al", "Al", "Al", "N", "N", "N", "Ga", "Ga", "Ga", "N", "N", "N", "Al", "Al", "Al", "N", "N", "N", "Ga", "Ga", "Ga", "N", "N", "N", "Al", "Al", "Al", "N", "N", "N", "Ga", "Ga", "Ga", "Pt", "Pt", "Pt", "In", "In", "Pt", "Pt", "Pt", "In", "Pt", "Pt", "Pt", "In", "Pt", "Pt", "Pt"], "cartesian_positions_angstrom": [[-1.575, -0.909, -14.163], [-1.579, 1.815, -14.142], [-3.933, 3.173, -14.14], [-3.934, 0.453, -14.139], [-3.148, 1.817, -11.713], [-0.781, 3.162, -11.673], [-0.782, 0.466, -11.674], [-3.164, -0.908, -11.674], [-1.575, -0.909, -9.779], [-4.722, -0.913, -9.755], [-1.572, 4.539, -7.905], [0.001, 1.815, -7.889], [-3.145, 1.815, -7.859], [-1.629, 2.694, -7.312], [-4.663, 2.688, -7.312], [-3.141, 0.063, -7.312], [-3.145, -0.012, -5.426], [-0.012, 0.006, -5.426], [-1.563, 2.732, -5.425], [-4.719, -0.907, -4.752], [-1.573, 4.541, -4.75], [-3.146, 1.817, -4.771], [-4.718, -0.908, -2.798], [-1.573, 4.54, -2.798], [-3.145, 1.816, -2.798], [-3.145, 0.0, -2.226], [0.0, 0.0, -2.226], [-1.573, 2.724, -2.226], [-3.145, 0.0, -0.334], [0.0, 0.0, -0.334], [-1.573, 2.724, -0.334], [-4.718, -0.908, 0.334], [-1.573, 4.54, 0.334], [-3.145, 1.816, 0.334], [-4.718, -0.908, 2.3], [-1.573, 4.54, 2.3], [-3.145, 1.816, 2.3], [-3.145, 0.0, 2.872], [0.0, 0.0, 2.872], [-1.573, 2.724, 2.872], [-3.146, 0.001, 4.761], [-0.001, 0.001, 4.772], [-1.574, 2.725, 4.77], [-4.714, -0.903, 5.43], [-1.58, 4.543, 5.43], [-3.145, 1.811, 5.43], [-4.709, -0.9, 7.395], [-1.584, -0.903, 7.394], [-3.143, 1.805, 7.394], [-0.0, 0.001, 7.936], [-1.573, 2.725, 7.95], [-3.146, 0.001, 8.009], [-0.001, 0.001, 9.81], [-1.574, 2.725, 9.835], [-3.147, 0.001, 9.954], [-0.044, 1.781, 10.554], [-1.521, 4.523, 10.553], [-3.156, 1.872, 10.553], [-0.743, 1.401, 12.956], [-0.845, 4.102, 12.956], [-3.133, 2.664, 12.956], [-3.147, 0.001, 13.184], [-4.716, 2.722, 15.399], [-2.37, 4.07, 15.53], [-0.002, 2.739, 15.531], [-2.34, 1.353, 15.532], [-1.57, 2.721, 17.91], [-3.931, 1.36, 17.917], [-1.566, -0.004, 17.917], [-3.932, -1.37, 17.918], [-3.142, -0.004, 20.318], [-0.782, 1.358, 20.305], [-3.141, 2.718, 20.305], [-0.786, 4.08, 20.306]]}, "structure_relaxed_in_r2scan": {"lattice_angstrom": [[0.0, 5.448, 0.0], [-4.718, -2.724, 0.0], [1.583, 0.921, 36.921]], "species": ["In", "Pt", "Pt", "Pt", "In", "Pt", "Pt", "Pt", "Ga", "Ga", "N", "N", "N", "Al", "Al", "Al", "N", "N", "N", "Ga", "Ga", "Ga", "N", "N", "N", "Al", "Al", "Al", "N", "N", "N", "Ga", "Ga", "Ga", "N", "N", "N", "Al", "Al", "Al", "N", "N", "N", "Ga", "Ga", "Ga", "N", "N", "N", "Al", "Al", "Al", "N", "N", "N", "Ga", "Ga", "Ga", "Pt", "Pt", "Pt", "In", "In", "Pt", "Pt", "Pt", "In", "Pt", "Pt", "Pt", "In", "Pt", "Pt", "Pt"], "cartesian_positions_angstrom": [[-1.572, -0.903, -14.13], [-1.571, 1.82, -14.186], [-3.931, 3.184, -14.188], [-3.933, 0.455, -14.204], [-3.149, 1.812, -11.752], [-0.783, 3.161, -11.665], [-0.779, 0.466, -11.66], [-3.164, -0.909, -11.665], [-1.575, -0.91, -9.778], [-4.718, -0.904, -9.742], [-1.574, 4.54, -7.899], [-0.001, 1.815, -7.872], [-3.146, 1.815, -7.85], [-1.629, 2.695, -7.312], [-4.666, 2.689, -7.313], [-3.143, 0.062, -7.312], [-3.144, -0.011, -5.417], [-0.011, 0.004, -5.418], [-1.564, 2.731, -5.417], [-4.719, -0.908, -4.758], [-1.573, 4.54, -4.754], [-3.146, 1.816, -4.773], [-4.718, -0.908, -2.798], [-1.573, 4.54, -2.798], [-3.145, 1.816, -2.798], [-3.145, 0.0, -2.226], [0.0, 0.0, -2.226], [-1.573, 2.724, -2.226], [-3.145, 0.0, -0.334], [0.0, 0.0, -0.334], [-1.573, 2.724, -0.334], [-4.718, -0.908, 0.334], [-1.573, 4.54, 0.334], [-3.145, 1.816, 0.334], [-4.718, -0.908, 2.3], [-1.573, 4.54, 2.3], [-3.145, 1.816, 2.3], [-3.145, 0.0, 2.872], [0.0, 0.0, 2.872], [-1.573, 2.724, 2.872], [-3.146, 0.0, 4.759], [-0.001, -0.0, 4.771], [-1.573, 2.724, 4.768], [-4.714, -0.903, 5.427], [-1.58, 4.542, 5.426], [-3.144, 1.809, 5.426], [-4.711, -0.899, 7.388], [-1.586, -0.905, 7.388], [-3.142, 1.802, 7.388], [-0.0, -0.001, 7.928], [-1.574, 2.724, 7.947], [-3.146, -0.001, 8.007], [-0.002, -0.001, 9.793], [-1.576, 2.723, 9.833], [-3.147, -0.002, 9.951], [-0.043, 1.777, 10.546], [-1.519, 4.524, 10.553], [-3.162, 1.868, 10.551], [-0.73, 1.389, 12.946], [-0.849, 4.1, 12.948], [-3.138, 2.646, 12.948], [-3.145, -0.009, 13.197], [-4.722, 2.714, 15.423], [-2.374, 4.061, 15.538], [-0.009, 2.731, 15.534], [-2.341, 1.355, 15.541], [-1.568, 2.723, 17.928], [-3.932, 1.36, 17.927], [-1.567, 0.001, 17.926], [-3.927, -1.366, 17.924], [-3.133, 0.013, 20.34], [-0.768, 1.376, 20.318], [-3.133, 2.736, 20.318], [-0.776, 4.101, 20.323]]}}, {"contact_face": "(110)", "contact_strains_percent": [4.5, -4.0], "area_angstrom2": 68.5, "formula": "Al32Ga38In13N63Pt41", "electron_barrier_eV": 1.11, "hole_barrier_eV": 3.08, "interface_energy_J_per_m2": 1.18, "rough_electron_barrier_at_the_opposite_face_eV": 2.18, "k_mesh": [6, 2, 1], "largest_force_eV_per_angstrom": 0.077, "relaxation_settled": true, "thickest_mixed_layer_angstrom": 0.0, "contact_atoms": 54, "contact_atoms_over_3.6_angstrom_from_the_semiconductors": 35, "structure_from_the_learned_potential": {"lattice_angstrom": [[0.0, 5.448, 0.0], [-12.582, 0.0, 0.0], [-5.811, -0.094, 35.325]], "species": ["Pt", "Pt", "Pt", "Pt", "Pt", "Pt", "Pt", "Pt", "In", "Pt", "In", "In", "Pt", "Pt", "Pt", "Pt", "Pt", "Pt", "Ga", "In", "Ga", "Ga", "Ga", "Ga", "Ga", "N", "N", "N", "N", "N", "N", "N", "N", "Al", "Al", "Al", "Al", "Al", "Al", "Al", "Al", "N", "N", "N", "N", "N", "N", "N", "N", "Ga", "Ga", "Ga", "Ga", "Ga", "Ga", "Ga", "Ga", "N", "N", "N", "N", "N", "N", "N", "N", "Al", "Al", "Al", "Al", "Al", "Al", "Al", "Al", "N", "N", "N", "N", "N", "N", "N", "N", "Ga", "Ga", "Ga", "Ga", "Ga", "Ga", "Ga", "Ga", "N", "N", "N", "N", "N", "N", "N", "N", "Al", "Al", "Al", "Al", "Al", "Al", "Al", "Al", "N", "N", "N", "N", "N", "N", "N", "N", "Ga", "Ga", "Ga", "Ga", "Ga", "Ga", "Ga", "Ga", "Al", "N", "N", "N", "N", "N", "N", "N", "N", "Al", "Al", "Al", "Al", "Al", "Al", "Al", "N", "N", "N", "N", "N", "N", "N", "Ga", "Ga", "Ga", "Ga", "Ga", "Ga", "Ga", "Ga", "Pt", "Pt", "Pt", "Pt", "Pt", "In", "In", "Pt", "Pt", "In", "Pt", "Pt", "Pt", "Pt", "Pt", "Pt", "Pt", "Pt", "Pt", "Pt", "In", "In", "In", "Pt", "Pt", "Pt", "Pt", "Pt", "Pt", "Pt", "Pt", "Pt", "In", "In", "In"], "cartesian_positions_angstrom": [[-6.286, 3.153, -14.484], [-6.287, 0.442, -14.487], [-10.511, 0.446, -14.365], [-10.51, 3.142, -14.363], [-2.058, 0.447, -14.379], [-2.058, 3.144, -14.38], [-4.211, 4.525, -13.166], [-8.341, 4.52, -13.124], [-4.234, 1.799, -13.046], [-12.58, 4.52, -12.973], [-8.291, 1.796, -12.95], [-12.624, 1.798, -12.68], [-6.194, 3.222, -11.622], [-6.191, 0.387, -11.613], [-10.338, 0.394, -11.577], [-10.338, 3.188, -11.578], [-2.322, 0.39, -11.555], [-2.337, 3.212, -11.552], [-4.454, 4.523, -10.213], [-8.175, 4.52, -10.251], [-11.406, 4.504, -9.784], [-1.226, 4.508, -9.78], [-6.265, 1.814, -9.738], [-9.998, 1.787, -9.676], [-2.647, 1.794, -9.676], [-4.682, 4.532, -8.075], [-7.89, 4.531, -7.972], [-9.47, 1.81, -7.876], [-3.116, 1.813, -7.872], [-6.29, 1.813, -7.887], [-11.013, 4.541, -7.852], [-1.571, 4.54, -7.848], [0.002, 1.824, -7.811], [-6.283, 5.394, -7.4], [-4.689, 2.756, -7.351], [-3.148, 5.418, -7.33], [-0.001, 0.057, -7.277], [-7.893, 2.744, -7.331], [-9.439, 5.42, -7.306], [-11.081, 2.733, -7.249], [-1.5, 2.731, -7.252], [-9.425, 0.002, -5.427], [-10.998, 2.733, -5.382], [-6.285, 5.433, -5.493], [-7.862, 2.722, -5.454], [-3.165, 5.448, -5.445], [-4.722, 2.732, -5.469], [-0.003, -0.002, -5.39], [-1.587, 2.732, -5.385], [-11.008, 4.549, -4.74], [-12.584, 1.818, -4.747], [-7.856, 4.539, -4.764], [-9.433, 1.817, -4.748], [-4.724, 4.539, -4.759], [-6.288, 1.805, -4.782], [-1.58, 4.549, -4.745], [-3.154, 1.816, -4.756], [-11.009, 4.54, -2.798], [-12.582, 1.816, -2.798], [-7.864, 4.54, -2.798], [-9.436, 1.816, -2.798], [-4.718, 4.54, -2.798], [-6.291, 1.816, -2.798], [-1.573, 4.54, -2.798], [-3.145, 1.816, -2.798], [-9.436, 0.0, -2.226], [-11.009, 2.724, -2.226], [-6.291, 5.448, -2.226], [-7.864, 2.724, -2.226], [-3.145, 5.448, -2.226], [-4.718, 2.724, -2.226], [0.0, 0.0, -2.226], [-1.573, 2.724, -2.226], [-9.436, 0.0, -0.334], [-11.009, 2.724, -0.334], [-6.291, 5.448, -0.334], [-7.864, 2.724, -0.334], [-3.145, 5.448, -0.334], [-4.718, 2.724, -0.334], [0.0, 0.0, -0.334], [-1.573, 2.724, -0.334], [-11.009, 4.54, 0.334], [-12.582, 1.816, 0.334], [-7.864, 4.54, 0.334], [-9.436, 1.816, 0.334], [-4.718, 4.54, 0.334], [-6.291, 1.816, 0.334], [-1.573, 4.54, 0.334], [-3.145, 1.816, 0.334], [-11.009, 4.54, 2.3], [-12.582, 1.816, 2.3], [-7.864, 4.54, 2.3], [-9.436, 1.816, 2.3], [-4.718, 4.54, 2.3], [-6.291, 1.816, 2.3], [-1.573, 4.54, 2.3], [-3.145, 1.816, 2.3], [-9.436, 0.0, 2.872], [-11.009, 2.724, 2.872], [-6.291, 5.448, 2.872], [-7.864, 2.724, 2.872], [-3.145, 5.448, 2.872], [-4.718, 2.724, 2.872], [0.0, 0.0, 2.872], [-1.573, 2.724, 2.872], [-9.443, -0.007, 4.765], [-11.02, 2.732, 4.767], [-6.284, 5.441, 4.766], [-7.864, 2.73, 4.868], [-3.157, 5.448, 4.772], [-4.709, 2.733, 4.768], [0.009, 0.0, 4.773], [-1.575, 2.72, 4.761], [-11.013, 4.537, 5.447], [-12.593, 1.819, 5.424], [-7.863, 4.604, 5.417], [-9.494, 1.79, 5.392], [-4.714, 4.537, 5.451], [-6.233, 1.791, 5.393], [-1.574, 4.537, 5.403], [-3.137, 1.818, 5.426], [-7.863, 2.72, 7.45], [-1.573, 4.533, 7.354], [-3.16, 1.825, 7.388], [-12.567, 1.827, 7.385], [-9.437, 1.792, 7.395], [-6.289, 1.792, 7.397], [-4.746, 4.543, 7.422], [-10.978, 4.542, 7.416], [-7.863, 4.56, 7.464], [-3.134, -0.001, 7.926], [-12.59, -0.001, 7.914], [-1.574, 2.727, 7.944], [-4.733, 2.722, 7.988], [-10.992, 2.722, 7.982], [-6.281, 0.012, 8.076], [-9.446, 0.011, 8.074], [-3.104, 5.432, 9.795], [-0.032, 5.433, 9.78], [-1.578, 2.712, 9.843], [-10.938, 2.697, 9.857], [-4.792, 2.699, 9.864], [-6.292, 0.018, 9.991], [-9.44, 0.018, 9.991], [-1.561, 4.512, 10.546], [-3.151, 1.806, 10.513], [-12.583, 1.807, 10.492], [-11.089, 4.509, 10.58], [-4.639, 4.513, 10.586], [-7.865, 4.606, 10.697], [-6.078, 1.736, 10.977], [-9.652, 1.735, 10.971], [-7.871, 2.813, 12.282], [-3.713, 0.432, 12.608], [-12.089, 0.418, 12.587], [-3.664, 3.167, 12.648], [-12.125, 3.166, 12.627], [-5.922, 4.453, 13.712], [-9.853, 4.447, 13.695], [-9.966, 1.691, 13.682], [-5.815, 1.698, 13.728], [-1.607, 4.49, 13.869], [-1.601, 1.748, 13.948], [-7.888, 3.062, 15.14], [-7.889, 0.355, 15.168], [-3.745, 0.346, 15.362], [-12.042, 0.349, 15.331], [-3.726, 3.075, 15.39], [-12.063, 3.075, 15.363], [-5.835, 4.427, 16.634], [-9.948, 4.426, 16.602], [-1.609, 4.437, 16.694], [-5.84, 1.706, 16.666], [-9.932, 1.706, 16.621], [-1.62, 1.707, 16.716], [-3.746, 0.345, 18.136], [-3.75, 3.067, 18.147], [-7.874, 0.332, 18.084], [-7.877, 3.055, 18.069], [-12.076, 0.347, 18.077], [-12.077, 3.067, 18.089], [-5.807, 1.704, 19.581], [-9.969, 1.705, 19.462], [-1.643, 1.708, 19.518], [-5.818, 4.428, 19.523], [-9.952, 4.429, 19.424], [-1.643, 4.433, 19.467]]}, "structure_relaxed_in_r2scan": {"lattice_angstrom": [[0.0, 5.448, 0.0], [-12.582, 0.0, 0.0], [-5.836, -0.081, 35.353]], "species": ["Pt", "Pt", "Pt", "Pt", "Pt", "Pt", "Pt", "Pt", "In", "Pt", "In", "In", "Pt", "Pt", "Pt", "Pt", "Pt", "Pt", "Ga", "In", "Ga", "Ga", "Ga", "Ga", "Ga", "N", "N", "N", "N", "N", "N", "N", "N", "Al", "Al", "Al", "Al", "Al", "Al", "Al", "Al", "N", "N", "N", "N", "N", "N", "N", "N", "Ga", "Ga", "Ga", "Ga", "Ga", "Ga", "Ga", "Ga", "N", "N", "N", "N", "N", "N", "N", "N", "Al", "Al", "Al", "Al", "Al", "Al", "Al", "Al", "N", "N", "N", "N", "N", "N", "N", "N", "Ga", "Ga", "Ga", "Ga", "Ga", "Ga", "Ga", "Ga", "N", "N", "N", "N", "N", "N", "N", "N", "Al", "Al", "Al", "Al", "Al", "Al", "Al", "Al", "N", "N", "N", "N", "N", "N", "N", "N", "Ga", "Ga", "Ga", "Ga", "Ga", "Ga", "Ga", "Ga", "Al", "N", "N", "N", "N", "N", "N", "N", "N", "Al", "Al", "Al", "Al", "Al", "Al", "Al", "N", "N", "N", "N", "N", "N", "N", "Ga", "Ga", "Ga", "Ga", "Ga", "Ga", "Ga", "Ga", "Pt", "Pt", "Pt", "Pt", "Pt", "In", "In", "Pt", "Pt", "In", "Pt", "Pt", "Pt", "Pt", "Pt", "Pt", "Pt", "Pt", "Pt", "Pt", "In", "In", "In", "Pt", "Pt", "Pt", "Pt", "Pt", "Pt", "Pt", "Pt", "Pt", "In", "In", "In"], "cartesian_positions_angstrom": [[-6.265, 3.152, -14.483], [-6.265, 0.425, -14.498], [-10.5, 0.439, -14.376], [-10.504, 3.133, -14.361], [-2.043, 0.448, -14.387], [-2.043, 3.146, -14.4], [-4.186, 4.517, -13.193], [-8.337, 4.515, -13.142], [-4.225, 1.794, -13.061], [-12.571, 4.517, -13.032], [-8.271, 1.792, -12.976], [-12.607, 1.789, -12.701], [-6.173, 3.218, -11.617], [-6.183, 0.392, -11.614], [-10.326, 0.398, -11.596], [-10.33, 3.179, -11.589], [-2.31, 0.381, -11.572], [-2.277, 3.186, -11.586], [-4.461, 4.534, -10.225], [-8.155, 4.518, -10.251], [-11.366, 4.51, -9.793], [-1.251, 4.511, -9.788], [-6.275, 1.814, -9.743], [-9.991, 1.783, -9.691], [-2.666, 1.798, -9.705], [-4.686, 4.537, -8.03], [-7.894, 4.535, -7.94], [-9.475, 1.812, -7.862], [-3.117, 1.815, -7.87], [-6.293, 1.816, -7.866], [-11.021, 4.542, -7.839], [-1.566, 4.54, -7.839], [0.002, 1.825, -7.785], [-6.286, 5.397, -7.401], [-4.691, 2.759, -7.356], [-3.15, 5.422, -7.338], [-0.002, 0.056, -7.284], [-7.895, 2.747, -7.335], [-9.442, 5.424, -7.312], [-11.078, 2.733, -7.255], [-1.506, 2.729, -7.264], [-9.428, 0.001, -5.415], [-10.998, 2.732, -5.371], [-6.286, 5.434, -5.473], [-7.863, 2.72, -5.439], [-3.16, 5.449, -5.433], [-4.72, 2.729, -5.454], [-0.003, -0.006, -5.38], [-1.588, 2.731, -5.377], [-11.007, 4.548, -4.75], [-12.584, 1.817, -4.761], [-7.856, 4.538, -4.775], [-9.431, 1.815, -4.758], [-4.723, 4.538, -4.771], [-6.288, 1.804, -4.793], [-1.582, 4.548, -4.756], [-3.155, 1.815, -4.766], [-11.009, 4.54, -2.798], [-12.582, 1.816, -2.798], [-7.864, 4.54, -2.798], [-9.436, 1.816, -2.798], [-4.718, 4.54, -2.798], [-6.291, 1.816, -2.798], [-1.573, 4.54, -2.798], [-3.145, 1.816, -2.798], [-9.436, 0.0, -2.226], [-11.009, 2.724, -2.226], [-6.291, 5.448, -2.226], [-7.864, 2.724, -2.226], [-3.145, 5.448, -2.226], [-4.718, 2.724, -2.226], [0.0, 0.0, -2.226], [-1.573, 2.724, -2.226], [-9.436, 0.0, -0.334], [-11.009, 2.724, -0.334], [-6.291, 5.448, -0.334], [-7.864, 2.724, -0.334], [-3.145, 5.448, -0.334], [-4.718, 2.724, -0.334], [0.0, 0.0, -0.334], [-1.573, 2.724, -0.334], [-11.009, 4.54, 0.334], [-12.582, 1.816, 0.334], [-7.864, 4.54, 0.334], [-9.436, 1.816, 0.334], [-4.718, 4.54, 0.334], [-6.291, 1.816, 0.334], [-1.573, 4.54, 0.334], [-3.145, 1.816, 0.334], [-11.009, 4.54, 2.3], [-12.582, 1.816, 2.3], [-7.864, 4.54, 2.3], [-9.436, 1.816, 2.3], [-4.718, 4.54, 2.3], [-6.291, 1.816, 2.3], [-1.573, 4.54, 2.3], [-3.145, 1.816, 2.3], [-9.436, 0.0, 2.872], [-11.009, 2.724, 2.872], [-6.291, 5.448, 2.872], [-7.864, 2.724, 2.872], [-3.145, 5.448, 2.872], [-4.718, 2.724, 2.872], [0.0, 0.0, 2.872], [-1.573, 2.724, 2.872], [-9.432, -0.005, 4.766], [-11.008, 2.729, 4.763], [-6.29, 5.443, 4.768], [-7.862, 2.732, 4.816], [-3.156, 5.448, 4.763], [-4.717, 2.73, 4.766], [0.011, -0.0, 4.763], [-1.573, 2.72, 4.752], [-11.007, 4.539, 5.448], [-12.587, 1.82, 5.426], [-7.862, 4.579, 5.438], [-9.467, 1.798, 5.408], [-4.716, 4.54, 5.455], [-6.257, 1.798, 5.41], [-1.573, 4.537, 5.409], [-3.14, 1.818, 5.43], [-7.862, 2.717, 7.617], [-1.572, 4.534, 7.342], [-3.157, 1.826, 7.375], [-12.568, 1.829, 7.368], [-9.428, 1.794, 7.395], [-6.296, 1.795, 7.398], [-4.737, 4.546, 7.41], [-10.982, 4.544, 7.4], [-7.861, 4.552, 7.467], [-3.128, 0.002, 7.947], [-12.59, 0.002, 7.926], [-1.573, 2.728, 7.961], [-4.727, 2.725, 8.0], [-10.997, 2.726, 7.992], [-6.269, 0.008, 8.1], [-9.454, 0.006, 8.096], [-3.089, 5.436, 9.799], [-0.027, 5.439, 9.769], [-1.575, 2.715, 9.842], [-10.928, 2.694, 9.843], [-4.795, 2.695, 9.851], [-6.274, 0.017, 9.998], [-9.449, 0.014, 9.995], [-1.546, 4.519, 10.579], [-3.149, 1.826, 10.551], [-12.577, 1.821, 10.529], [-11.107, 4.498, 10.615], [-4.613, 4.502, 10.621], [-7.86, 4.611, 10.716], [-6.056, 1.735, 11.009], [-9.662, 1.736, 10.99], [-7.87, 2.82, 12.266], [-3.667, 0.454, 12.609], [-12.165, 0.432, 12.587], [-3.665, 3.212, 12.68], [-12.138, 3.206, 12.65], [-5.922, 4.427, 13.731], [-9.868, 4.415, 13.709], [-9.987, 1.648, 13.61], [-5.812, 1.662, 13.684], [-1.612, 4.491, 13.936], [-1.609, 1.768, 13.955], [-7.897, 3.034, 15.116], [-7.9, 0.341, 15.134], [-3.759, 0.323, 15.365], [-12.037, 0.336, 15.333], [-3.735, 3.04, 15.434], [-12.062, 3.047, 15.403], [-5.855, 4.424, 16.629], [-9.939, 4.426, 16.59], [-1.614, 4.459, 16.715], [-5.855, 1.699, 16.662], [-9.937, 1.702, 16.621], [-1.619, 1.716, 16.743], [-3.773, 0.349, 18.14], [-3.758, 3.06, 18.174], [-7.882, 0.335, 18.087], [-7.885, 3.057, 18.051], [-12.06, 0.353, 18.09], [-12.085, 3.065, 18.128], [-5.826, 1.71, 19.598], [-9.966, 1.711, 19.488], [-1.649, 1.697, 19.556], [-5.826, 4.432, 19.517], [-9.954, 4.432, 19.424], [-1.661, 4.428, 19.477]]}}], "notes_on_the_results": {"notes": ["the search could add or remove atoms at the chemical potentials given, as if from a reservoir, and the interface energy includes what that gained; had the two crystals been their only source, with pure elements left over or the alloy's proportions shifted, the same cells would give 1.38 J/m², or less if those elements reacted in turn"]}, "run_times": ["structure search with the learned potential PET-MAD, 2 runs (74 to 187 atoms): 534 to 1,120 s each on 16 vCPUs (AMD EPYC).", "r²SCAN relaxation in our DFT code, 2 runs (74 to 187 atoms): 82 to 498 s each on 16 vCPUs (AMD EPYC).", "r²SCAN single point in our DFT code (74 atoms): 236 s on 16 vCPUs (AMD EPYC).", "r²SCAN single point in our DFT code (187 atoms): 355 s on 16 vCPUs (AMD EPYC)."]}